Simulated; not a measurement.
{"formula": "V4Mn3Fe", "space_group": "Pmmm", "property": "orbital make-up of the electronic states", "method": {"name": "r²SCAN, with Löwdin's projections of the states", "program": "our DFT code", "known_error": "In our tests on 61 crystals, our DFT code and VASP agreed within 0.05 eV on a centre and 1 point on a share nine times in ten, but another choice of orbitals often changes a share by 10 to 60% of itself, and typically moves a centre by 0.1 eV, or by 0.3 for an early metal's d and 0.7 for a metal's p."}, "notes": ["Our DFT code projects the states on free atoms' orbitals, made orthogonal by Löwdin's method, and our own script averages over energy, so counts and shares are approximate.", "A shell's centre is the mean energy of the middle 80% of its filled states, over all its element's atoms, and its marks are the means around their 10% and 90% points. Its count includes its share of the bonds, so a formally empty shell has one too.", "Energies are from the Fermi level, and states are counted down to −12 eV, or −17 for V 3d. A shell may have gaps between its marks, so its centre is a mean and needn't be a level. Weight in a distant band can pull a mark far out, and the centre too.", "Densities of states are of both spins, and are converged to about 5%, except beside narrow peaks and in dips. Those at the Fermi level are averaged over about 0.1 eV, so beside a steep edge they take in its tail.", "The rest of the states lies in shells that aren't named, such as most elements' outer s, or in no orbital, as between the atoms. Most metals' empty p shells aren't projected on, so their neighbours' counts and shares take in part of that weight.", "The remaining notes are on the crystal's structure and ground state.", "r²SCAN puts the magnetic metals Cr, Fe and Co too low in energy beside many of their compounds, so one that has been made can seem unstable, most of all where that element is among its competing phases.", "r²SCAN can give a metal moments that are too large, or that the real one lacks, and can choose the wrong order.", "r²SCAN's large moments on V made several metals' volumes over 5% too large in our tests."], "structure": {"cell": {"a": 2.978, "b": 4.224, "c": 8.458}, "sites": [["V", "1a", 0, 0, 0], ["V", "1c", 0, 0, 0.5], ["V", "2r", 0, 0.5, 0.2535], ["Mn", "1f", 0.5, 0.5, 0], ["Mn", "2s", 0.5, 0, 0.2495], ["Fe", "1h", 0.5, 0.5, 0.5]], "relaxed_in": "r²SCAN", "starting_structure": "a calculated one from the Alexandria database"}, "values": {"filled_shells": {"V 3d": {"electrons_per_atom": 3.9, "centre_eV": -2.0, "lower_mark_eV": -3.8, "upper_mark_eV": -0.6}, "Mn 3d": {"electrons_per_atom": 5.8, "centre_eV": -2.53, "lower_mark_eV": -3.8, "upper_mark_eV": -1.1}, "Fe 3d": {"electrons_per_atom": 6.7, "centre_eV": -3.1, "lower_mark_eV": -4.3, "upper_mark_eV": -1.3}}, "states_at_the_fermi_level_per_eV_per_atom": 0.58, "mean_states_per_eV_per_atom_in_ranges_from_the_fermi_level": {"−1.5 to 0 eV": 0.96, "−0.3 to 0 eV": 0.58, "0 to 0.3 eV": 0.43, "0 to 1.5 eV": 0.91}, "shares_at_the_fermi_level_percent": {"V 3d": 57, "Mn 3d": 19, "Fe 3d": 5, "the rest": 19}, "states_at_the_fermi_level_per_eV_per_atom_of_its_element": {"V 3d": 0.66, "Mn 3d": 0.28, "Fe 3d": 0.23}}, "ground_state": {"method": "r²SCAN", "program": "our DFT code", "energy_above_hull_meV_per_atom": 5, "magnetic_order": "ferrimagnetic"}, "notes_on_the_results": {"notes": ["Within 1.5 eV of the Fermi level the density of states, per eV and atom and averaged over about 0.1 eV, is highest (1.66) at +1.45 eV. Within 1.5 eV of the Fermi level it is lowest (0.39) at +0.20 eV."]}, "run_times": {"this_property": ["Our DFT code, r²SCAN single point with density of states (8 atoms, 540 k-points, 2,816-point k-mesh for the density of states, spin-polarised): 47 s on 16 vCPUs (AMD EPYC)."]}}